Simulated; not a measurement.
{"formula": "LaAgW2O8", "space_group": "C2/m", "property": "relaxed structure and formation energy", "method": {"name": "r²SCAN", "program": "dft", "known_error": "On oxides and halides in our tests, it missed measured formation enthalpies by 0.07 eV per atom and volumes by 1% on average. Its competing phases and elements may have used one too. Put on one zero, their energies agreed within 0.13 meV per atom in nine of ten, but about one magnetic run in fifty ended in another state."}, "notes": ["A learned potential took the relaxation's first steps, and DFT finished it. No distortion of lower symmetry was looked for, except any that an order of spins or orbitals brings, so the crystal may be unstable against one.", "The values with spin–orbit coupling rest on a further run, with no atom moved. All the others leave it out.", "The hull is built from a list of measured and predicted phases of these elements, in the same method. Most of those were relaxed by a learned potential and then loosely by DFT, which in a few left the potential's cell as it was.", "In our tests the cohesive energies of 22 transition metals missed by 0.4 eV per atom on average, and a compound carries its elements' errors in proportion.", "A label such as W1 counts that element's sites, in the structure's order.", "Our list of phases has no other structure of this formula, so none was compared.", "r²SCAN puts Cu's and Ag's filled d levels too high, so such a compound's gap is typically 0.8 to 1.5 eV too narrow, and can close."], "values": {"formation_energy_eV_per_atom": -2.463, "energy_above_hull_meV_per_atom": 0, "cohesive_energy_eV_per_atom": 6.25, "band_gap_eV": 3.25, "gap_is_direct": false, "least_direct_gap_eV": 3.41, "density_g_per_cm3": 7.43, "volume_Å3_per_atom": 13.82, "magnetic_order": "none", "formation_energy_with_spin_orbit_eV_per_atom": -2.453, "band_gap_with_spin_orbit_eV": 3.18, "least_direct_gap_with_spin_orbit_eV": 3.34, "dimensions_of_bonding": 3, "is_polar": false, "nearest_neighbours_Å": {"W–O": 1.77, "Ag–O": 2.35, "La–O": 2.41}, "neighbours": {"Ag": "8 O (2 at 2.35 to 2.40 and 6 at 2.70 to 2.94 Å, the nearest two 134° apart)", "La": "8 O at 2.41 to 2.68 Å [distorted LaO₈ square antiprism]", "W1": "6 O (2 at 1.77, 2 at 1.89 and 2 at 2.24 Å) [WO₆ octahedron, uneven bonds, angles 73 to 104°]", "W2": "6 O at 1.78 to 2.15 Å [WO₆ octahedron, uneven bonds, angles 73 to 103°]", "O1": "1 W at 1.85 Å, 1 Ag at 2.35 Å (W–O–Ag 145°) and 2 La at 2.68 Å", "O2": "3 W (1 at 2.02 and 2 at 2.24 Å) and 1 Ag at 2.40 Å", "O3 and O4": "1 W at 1.77 to 1.78 Å, 1 La at 2.46 to 2.50 Å and 1 Ag at 2.70 to 2.94 Å", "O5": "2 W at 1.89 and 2.15 Å (108° apart), 1 La at 2.41 Å and 1 Ag at 2.94 Å"}, "shortest_distances_of_other_pairs_Å": {"W–W": 3.27, "Ag–W": 3.28, "La–W": 3.61, "Ag–La": 3.72, "Ag–Ag": 3.93}, "lowest_mixture_of_other_formulas": [{"formula": "La2W2O9", "space_group": "P2_1/c", "share_of_atoms": 0.542, "formation_energy_eV_per_atom": -3.036, "structure_is_by_analogy": true}, {"formula": "Ag2W2O7", "space_group": "P-1", "share_of_atoms": 0.458, "formation_energy_eV_per_atom": -1.746, "structure_is_from": "the Materials Project"}], "energy_above_that_mixture_meV_per_atom": -18}, "structure": {"cell": {"a": 10.297, "b": 11.145, "c": 7.402, "beta": 128.67}, "sites": [["Ag", "4i", 0.197, 0, 0.5143], ["La", "4g", 0, 0.1983, 0], ["W", "4h", 0, 0.3389, 0.5], ["W", "4i", 0.2892, 0, 0.0262], ["O", "4i", 0.0609, 0, 0.8595], ["O", "4i", 0.4817, 0, 0.6635], ["O", "8j", 0.0516, 0.2416, 0.3652], ["O", "8j", 0.1799, 0.3765, 0.095], ["O", "8j", 0.2204, 0.3799, 0.756]], "relaxed_in": "r²SCAN", "before_relaxation": {"source": "a guess, made by putting other elements into another crystal's structure, and relaxing or resizing it with learned potentials", "space_group": "C2/m", "cell": {"a": 10.295, "b": 11.15, "c": 7.371, "beta": 128.71}, "sites": [["Ag", "4i", 0.1951, 0, 0.5084], ["La", "4g", 0, 0.1979, 0], ["W", "4h", 0, 0.3389, 0.5], ["W", "4i", 0.2887, 0, 0.0238], ["O", "4i", 0.0604, 0, 0.8596], ["O", "4i", 0.4828, 0, 0.6658], ["O", "8j", 0.0528, 0.2413, 0.3667], ["O", "8j", 0.1821, 0.3767, 0.0997], ["O", "8j", 0.2204, 0.3798, 0.757]]}}, "notes_on_the_results": {"notes": ["Through its 8 O, Ag shares faces with 2 La, edges with 4 W, and corners with 2 La and 4 W. Through its 8 O, La shares faces with 2 Ag, edges with 1 La and 2 W, and corners with 2 Ag and 6 W. Through its 6 O, W1 shares edges with 2 Ag and 3 W, and corners with 2 Ag and 4 La. Through its 6 O, W2 shares edges with 2 Ag, 2 La and 2 W, and corners with 2 Ag and 2 La.", "The formation energy is relative to fcc Ag, double hcp La, bcc W and O₂ molecules.", "The La₂W₂O₉ in the mixture lies 4 meV per atom below a measured form, which is in space group P-1 (COD 1507758).", "The relaxed crystal is itself among the listed phases, one built by analogy with a form of GdAgW₂O₈.", "No moments survive from a start with parallel spins.", "The band gap is indirect, from Γ to a point near k = (0.2, 0, 0.24). The least direct gap lies at Γ. Here k is in the reciprocal axes of the conventional cell."]}, "run_times": {"relaxation_and_ground_state": ["The learned potential PET-MAD, first guess at the structure, which DFT may not use (24 atoms): 12 s on 4 vCPUs (Intel Xeon).", "r²SCAN single point, 2 runs (24 atoms, 3×3×3 k-mesh): 13 s and 23 s (spin-polarised) on 4 vCPUs (AMD EPYC).", "r²SCAN single point (24 atoms, 5×5×5 k-mesh): 13 s on 16 vCPUs (AMD EPYC).", "r²SCAN relaxation (24 atoms, 3×3×3 k-mesh, 6 steps): 14 s on 16 vCPUs (AMD EPYC).", "r²SCAN single point with band energies, 2 runs (24 atoms, 3×3×3 k-mesh): 9 s (bands at 21 k-points) and 17 s (bands at 77 k-points) on 16 vCPUs (AMD EPYC).", "r²SCAN single point with band energies (24 atoms, 3×3×3 k-mesh, bands at 10 k-points): 14 s on 4 vCPUs (AMD EPYC).", "r²SCAN+SOC single point with band energies (24 atoms, 3×3×3 k-mesh, bands at 11 k-points): 19 s on 16 vCPUs (AMD EPYC).", "Together these used 23 vCPU-minutes."]}}